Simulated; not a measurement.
{"formula": "BaZrCl6", "space_group": "C2/c", "property": "band gap", "method": {"name": "HSE06, without phonons or spin–orbit coupling, but for the values that name the coupling", "program": "dft"}, "notes": ["HSE06's band edges were sought on its k-mesh, at points where the ground state's bands lie at or near their edges, and where its own levels pointed to a narrower gap. So a place that symmetry doesn't fix is usually taken from those bands, and is only rough.", "Coordinates of k are in the reciprocal axes of the conventional cell."], "structure": {"cell": {"a": 10.017, "b": 8.471, "c": 10.748, "beta": 92.07}, "sites": [["Ba", "4e", 0, 0.5244, 0.25], ["Zr", "4c", 0.25, 0.25, 0], ["Cl", "8f", 0.0283, 0.1736, 0.918], ["Cl", "8f", 0.1781, 0.4699, 0.501], ["Cl", "8f", 0.1827, 0.214, 0.2184]], "relaxed_in": "r²SCAN+rVV10", "starting_structure": "a guess, made by putting other elements into another crystal's structure, and relaxing or resizing it with learned potentials"}, "values": {"band_gap_eV": 4.67, "gap_type": "indirect", "valence_top_at": "near k = (0, 0.25, 0)", "conduction_bottom_at": "zone-boundary point k = (1, 0, 0)", "least_direct_gap_eV": 4.73, "least_direct_gap_at": "near k = (0.21, 0.04, −0.08)", "band_gap_with_spin_orbit_eV": 4.66}, "ground_state": {"method": "r²SCAN+rVV10", "program": "dft", "energy_above_hull_meV_per_atom": 0, "band_gap_eV": 3.77, "magnetic_order": "none"}, "notes_on_the_results": {"notes": ["The gap with spin–orbit coupling is HSE06's, less the 0.01 eV that the coupling takes from the gap in r²SCAN on this structure."], "on_the_method": {"known_error": "In our tests on ten ionic halides to which it gave 4 to 6 eV, HSE06 was 1.1 to 2.6 eV narrower than the measured band gap."}}, "run_times": {"this_property": ["HSE06 single point with band energies (16 atoms, 16 k-points, bands at 5 k-points): 26 s on 16 vCPUs (Intel Xeon).", "r²SCAN single point (16 atoms, 24 k-points): 14 s on 4 vCPUs (Intel Xeon).", "r²SCAN single point (16 atoms, 96 k-points): 6 s on 16 vCPUs (AMD EPYC).", "r²SCAN single point with band energies, 2 runs (16 atoms, 24 k-points): 7 s (bands at 42 k-points) and 12 s (bands at 25 k-points) on 16 vCPUs.", "r²SCAN+SOC single point with band energies (16 atoms, 24 k-points, with a search for the band edges over many further k-points): 14 s on 16 vCPUs (AMD EPYC).", "Together these used 18 vCPU-minutes.", "Of these, the runs added for a study of the band edges with spin–orbit coupling (methods run: r²SCAN, r²SCAN+SOC) used 11 vCPU-minutes.", "A calculation may also rest on runs that weren't added for it."]}}